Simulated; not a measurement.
{"formula": "Cr5MnCo6", "space_group": "Cmmm", "property": "magnetic ground state among collinear orders", "method": {"name": "r²SCAN", "program": "dft", "known_error": "On metals of V to Ni other than oxides and halides in our tests, it told rightly whether a magnet has a net moment or is an antiferromagnet in 82 of 96, made strong magnets' net moments 14% too large on average, and gave moments to 13 of 22 that have no magnetic order. Its competing phases and elements may have used any of our builds. Put on one zero, their energies agreed within 0.13 meV per atom in nine of ten, but about one magnetic run in fifty ended in another state."}, "notes": ["The moments are spins alone, and a site's is that within a sphere whose radius is about 0.4 of its atom's shortest bond.", "A label such as Cr1 counts that element's sites, in the structure's order.", "The polarisation is averaged over about 0.1 eV.", "Moments that are too large can reverse the polarisation's sign, as they do in iron.", "r²SCAN puts the magnetic metals Cr, Fe and Co too low in energy beside many of their compounds, so one that has been made can seem unstable, most of all where that element is among its competing phases.", "In our tests r²SCAN made most magnetic metals' net moments too large, a few by over half. A weak moment can be several times too large, and even a large one may not be real."], "caution": "Some of these results are doubtful; see the notes after them.", "structure": {"cell": {"a": 4.008, "b": 12.026, "c": 5.681}, "sites": [["Cr", "2a", 0, 0, 0], ["Cr", "4i", 0, 0.3327, 0], ["Cr", "4j", 0, 0.3317, 0.5], ["Mn", "2d", 0, 0, 0.5], ["Co", "4l", 0, 0.5, 0.248], ["Co", "8n", 0, 0.1666, 0.2476]], "relaxed_in": "r²SCAN", "starting_structure": "a calculated one from the Alexandria database"}, "values": {"magnetic_order": "ferromagnetic", "kind_of_order_is_decided_in_this_method": true, "net_moment_μB_per_formula_unit": 19.19, "magnetisation_T": 1.63, "site_moments_μB": {"Cr1": 1.57, "Cr2": 1.65, "Cr3": 1.82, "Mn": 3.16, "Co1": 1.31, "Co2": 1.28}, "spin_polarisation_at_fermi_level_percent": 82, "list_of_orders": [{"order": "spins opposed in all of the Co2–Cr3 pairs at 2.44 Å, all of the Co2–Cr2 pairs at 2.47 Å, none of the Co1–Mn pairs at 2.49 Å and none of the Co1–Cr1 pairs at 2.51 Å (1.9 to 2.2 μB on Cr)", "energy_meV_per_magnetic_atom": -8.2}, {"order": "parallel spins", "energy_meV_per_magnetic_atom": 0}, {"order": "spins opposed in all of the Co2–Cr3 pairs at 2.44 Å, all of the Co2–Cr2 pairs at 2.47 Å, none of the Co1–Mn pairs at 2.49 Å and all of the Co1–Cr1 pairs at 2.51 Å (2.2 to 2.6 μB on Cr and 1.6 μB on Co)", "energy_meV_per_magnetic_atom": 2.7}, {"order": "Cr and Co opposed to Mn (spins opposed in none of the Co2–Cr3 pairs at 2.44 Å, none of the Co2–Cr2 pairs at 2.47 Å, all of the Co1–Mn pairs at 2.49 Å and none of the Co1–Cr1 pairs at 2.51 Å)", "energy_meV_per_magnetic_atom": 88}, {"order": "Cr opposed to Mn and Co (spins opposed in all of the Co2–Cr3 pairs at 2.44 Å, all of the Co2–Cr2 pairs at 2.47 Å, none of the Co1–Mn pairs at 2.49 Å and all of the Co1–Cr1 pairs at 2.51 Å) (2.4 μB on Cr)", "energy_meV_per_magnetic_atom": 233}]}, "ground_state": {"method": "r²SCAN", "program": "dft", "energy_above_hull_meV_per_atom": 168}, "notes_on_the_results": {"notes": ["By their coarse meshes of k-points, the list's energies can be several meV off.", "The crystal's relaxation moved far from the starting structure.", "The crystal's relaxation began in space group P2/m with 12 atoms in the primitive cell, and ended within 0.03 Å of the higher symmetry of space group Cmmm.", "This is the lowest state found from 92 collinear starts. The list's distances and energies, per Cr or Mn or Co atom, are from rougher runs with fewer k-points, on one structure close to the final one. With the two compared states relaxed and with the full k-points, the best other state lies 12.9 meV per Cr or Mn or Co atom higher. The list leaves out further states, from +25 up."]}}